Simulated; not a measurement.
{"formula": "CoO", "space_group": "F-43m", "property": "Bader charges", "method": {"name": "r²SCAN+U (U = 2.3 eV on Co), with Bader's analysis of the density", "program": "our DFT code", "known_error": "In our tests on over 100 crystals, our DFT code's and VASP's mean charges of an element differed by 0.01 e in the median, and by about 0.3 e at most, in perchlorates, where our DFT code's match a calculation with all the electrons."}, "notes": ["A Bader charge is not an oxidation state: in a salt it's usually smaller, and in an alloy it also counts how the atoms share the space.", "Our own script averages the atoms' charges, and gives any maximum of the density on a bond between two like atoms of a non-metal or metalloid to those atoms.", "The remaining notes are on the crystal's structure and ground state.", "In our tests on oxides, the gap in r²SCAN with a U missed measured ones by 0.5 eV on average, and was about as often too wide as too narrow.", "r²SCAN+U can choose the wrong magnetic order, or give one to a crystal that really has none."], "caution": "The crystal's structure or ground state is in some doubt; see the notes after the results.", "structure": {"cell": {"a": 4.56}, "sites": [["Co", "4a", 0, 0, 0], ["O", "4c", 0.25, 0.25, 0.25]], "relaxed_in": "r²SCAN+U (U = 2.3 eV on Co)", "starting_structure": "a calculated one from the Materials Project"}, "values": {"mean_charges_e": {"Co": 1.29, "O": -1.29}, "mean_basin_volumes_Å3": {"Co": 11.0, "O": 12.7}}, "ground_state": {"method": "r²SCAN+U", "program": "our DFT code", "energy_above_hull_meV_per_atom": 0, "magnetic_order": "antiferromagnetic"}, "notes_on_the_results": {"notes": ["The remaining notes are on the crystal's structure and ground state.", "The lowest calculated mixture of competing phases rests on the fitted energy of Co, with which that metal's compounds are usually off by 0.1 eV for each of its atoms, and seldom by over 0.3. Alloys and other metal-rich compounds of Co are left out in r²SCAN+U, and one of them might lower the mixture.", "In its magnetic order, a distortion strains the crystal by up to 0.5%, which is averaged out in the structure that is given."]}, "run_times": {"this_property": ["Our DFT code, r²SCAN+U single point with Bader charges (8 atoms, 432 k-points, spin-polarised): 37 s on 4 vCPUs (AMD EPYC)."]}}